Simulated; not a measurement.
{"formula": "CdC2O4·3H2O", "space_group": "P-1", "property": "orbital make-up of the electronic states", "method": {"name": "r²SCAN+rVV10, with Löwdin's projections of the states", "program": "our DFT code", "known_error": "In our tests on 61 crystals, our DFT code and VASP agreed within 0.05 eV on a centre and 1 point on a share nine times in ten, but another choice of orbitals often changes a share by 10 to 60% of itself, and typically moves a centre by 0.1 eV, or by 0.3 for an early metal's d and 0.7 for a metal's p."}, "notes": ["Our DFT code projects the states on free atoms' orbitals, made orthogonal by Löwdin's method, and our own script averages over energy, so counts and shares are approximate.", "A shell's centre is the mean energy of the middle 80% of its filled states, over all its element's atoms, and its marks are the means around their 10% and 90% points. Its count includes its share of the bonds, so a formally empty shell has one too.", "In our tests against measurement (in arXiv:1505.05245 and arXiv:2007.11150), r²SCAN put the d states of Zn and Cd 1.6 to 3.2 eV too high.", "Energies are from the valence-band top, and states are counted down to −12 eV, or −17 for Cd 4d. A shell may have gaps between its marks, so its centre is a mean and needn't be a level. Weight in a distant band can pull a mark far out, and the centre too.", "The shares of the highest filled and the lowest empty state are means over any states that are degenerate with them. Those within 0.3 eV can differ, since a flatter band nearby can outweigh that state.", "The rest of the states lies in shells that aren't named, such as most elements' outer s, or in no orbital, as between the atoms. Most metals' empty p shells aren't projected on, so their neighbours' counts and shares take in part of that weight.", "The remaining notes are on the crystal's structure and ground state.", "The gap in r²SCAN+rVV10 is typically 20 to 30% too narrow, by our tests."], "caution": "Some of these results are doubtful; see the notes after them.", "values": {"filled_shells": {"Cd 4d": {"electrons_per_atom": 10.0, "centre_eV": -5.69, "lower_mark_eV": -6.8, "upper_mark_eV": -3.8}, "H 1s": {"electrons_per_atom": 0.4, "centre_eV": -6.72, "lower_mark_eV": -7.8, "upper_mark_eV": -3.8}, "C 2p": {"electrons_per_atom": 1.9, "centre_eV": -6.19, "lower_mark_eV": -10.6, "upper_mark_eV": -2.6}, "O 2p": {"electrons_per_atom": 4.9, "centre_eV": -3.41, "lower_mark_eV": -7.3, "upper_mark_eV": -0.7}}, "shares_within_0.3_eV_of_the_valence_band_top_percent": {"O 2p": 87, "Cd 4d": 5, "C 2p": 4, "H 1s": 1, "the rest": 4}, "shares_within_0.3_eV_of_the_conduction_band_bottom_percent": {"O 2p": 47, "C 2p": 46, "H 1s": 1, "the rest": 5}, "shares_of_the_highest_filled_state_percent": {"O 2p": 86, "Cd 4d": 7, "C 2p": 4, "the rest": 3}, "shares_of_the_lowest_empty_state_percent": {"O 2p": 46, "C 2p": 46, "H 1s": 2, "the rest": 6}}, "structure": {"cell": {"a": 5.98, "b": 6.501, "c": 8.352, "alpha": 74.54, "beta": 73.57, "gamma": 80.73}, "sites": [["Cd", "2i", 0.0497, 0.2978, 0.2049], ["H", "2i", 0.0379, 0.8887, 0.1444], ["H", "2i", 0.2405, 0.0094, 0.5678], ["H", "2i", 0.2815, 0.9023, 0.1683], ["H", "2i", 0.388, 0.7619, 0.4148], ["H", "2i", 0.3968, 0.8386, 0.6808], ["H", "2i", 0.3986, 0.304, 0.7219], ["C", "2i", 0.0593, 0.3961, 0.5486], ["C", "2i", 0.4325, 0.584, 0.9414], ["O", "2i", 0.0875, 0.3937, 0.6928], ["O", "2i", 0.1183, 0.2424, 0.4771], ["O", "2i", 0.1581, 0.9867, 0.1135], ["O", "2i", 0.2214, 0.5566, 0.9622], ["O", "2i", 0.2867, 0.8551, 0.6087], ["O", "2i", 0.4318, 0.7232, 0.3034], ["O", "2i", 0.459, 0.2673, 0.1641]], "relaxed_in": "r²SCAN+rVV10", "starting_structure": "a calculated one from the Materials Project"}, "ground_state": {"method": "r²SCAN+rVV10", "program": "our DFT code", "energy_above_hull_meV_per_atom": 37, "magnetic_order": "none"}, "notes_on_the_results": {"notes": ["What a shell has below the lowest energy that is counted, as in the 2s bands of N, O and F, is left out, so its count can be short. That limit may run through a band here, so the marks and centres of C 2p may depend on it.", "The remaining notes are on the crystal's structure and ground state.", "The crystal's relaxation began in space group P1 with 32 atoms in the primitive cell, and ended within 0.03 Å of the higher symmetry of space group P-1."]}, "run_times": {"this_property": ["Our DFT code, r²SCAN+rVV10 single point with density of states (32 atoms, 80 k-points, 630-point k-mesh for the density of states): 61 s on 16 vCPUs (AMD EPYC)."]}}